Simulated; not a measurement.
{"material": "amorphous Hf₄₄Sc₄₄Y₁₂ oxide", "nominal_atomic_percent": {"Hf": 16.18, "O": 63.24, "Sc": 16.18, "Y": 4.41}, "how_its_cells_were_made": "The learned potential PET-MAD-S 1.6 cooled 6 melts of about 99 atoms (starting temperature 3800 to 4500 K) at 96 to 280 K/ps, with its pressure corrected to DFT's, to 45% of their starting temperature, and then to 300 K in a few ps. VASP, in r²SCAN+rVV10 without spin, then relaxed each glass's atoms and volume at 0 K. Springs kept the hot anions from pairing. So fast a quench leaves more disorder than a real glass has, and the composition may really crystallise or unmix.", "cell": "Number 6 of 6. One cell's values scatter about the glass's.", "atoms_in_the_cell": {"Hf": 16, "O": 62, "Sc": 16, "Y": 4}, "structure": {"method": "A learned potential's quench, last relaxed in r²SCAN+rVV10 by our DFT code.", "cubic_cell_side_angstrom": 10.712, "positions_angstrom": {"Hf": [[1.62, 10.45, 0.31], [7.37, 2.02, 5.98], [6.86, 2.9, 2.94], [4.4, 0.99, 5.85], [7.75, 8.74, 1.67], [10.51, 1.55, 7.65], [6.72, 0.51, 9.12], [9.1, 5.44, 2.06], [9.59, 6.74, 6.56], [3.74, 2.85, 0.77], [5.38, 0.2, 1.25], [1.89, 7.14, 8.6], [8.13, 6.76, 9.56], [0.24, 8.65, 3.55], [0.22, 4.63, 9.92], [3.35, 5.68, 0.21]], "O": [[10.13, 4.54, 3.42], [5.24, 7.04, 3.86], [6.63, 3.47, 7.21], [7.37, 4.43, 1.74], [3.35, 10.62, 7.32], [8.44, 5.24, 5.78], [10.08, 2.94, 9.27], [3.83, 9.84, 0.64], [4.33, 7.1, 1.18], [0.48, 5.24, 6.06], [7.69, 2.13, 9.82], [6.89, 5.29, 9.17], [5.26, 2.06, 1.96], [4.09, 2.6, 7.4], [1.93, 4.11, 0.53], [0.19, 1.8, 2.75], [9.14, 8.55, 10.71], [0.47, 10.47, 4.44], [9.16, 9.55, 2.84], [0.28, 10.36, 7.43], [0.11, 7.66, 8.04], [6.76, 7.38, 0.29], [5.95, 4.54, 3.91], [8.41, 7.98, 8.02], [3.5, 5.09, 5.82], [5.78, 9.22, 8.63], [0.24, 7.75, 5.37], [8.17, 7.74, 5.42], [8.38, 0.32, 5.41], [8.07, 1.44, 2.0], [10.08, 3.79, 0.96], [6.84, 10.11, 0.19], [2.1, 4.99, 3.56], [3.13, 2.45, 5.09], [8.37, 2.69, 4.3], [5.78, 6.64, 6.81], [7.73, 6.92, 2.64], [10.51, 0.38, 10.37], [9.46, 5.42, 8.47], [6.17, 0.75, 7.12], [4.27, 4.62, 1.79], [8.52, 0.02, 8.29], [1.41, 8.96, 9.76], [2.53, 1.46, 10.66], [9.03, 2.75, 6.94], [10.46, 7.03, 2.42], [2.73, 7.7, 6.85], [5.03, 1.28, 10.1], [5.84, 1.86, 4.63], [5.98, 9.49, 2.55], [3.95, 7.02, 9.23], [1.5, 6.5, 10.6], [4.21, 4.14, 9.91], [2.35, 8.16, 4.07], [1.58, 2.11, 8.22], [5.25, 9.32, 5.65], [2.72, 2.54, 2.57], [1.07, 9.29, 1.78], [0.51, 2.28, 5.75], [9.62, 6.06, 0.14], [3.24, 10.66, 4.5], [1.75, 5.13, 8.53]], "Sc": [[9.84, 3.89, 5.27], [5.05, 8.32, 10.43], [3.37, 1.36, 8.71], [8.11, 3.77, 8.53], [1.75, 1.36, 4.03], [0.19, 7.76, 0.65], [9.31, 1.93, 0.36], [4.37, 8.77, 3.85], [2.0, 6.34, 5.05], [9.34, 0.78, 3.62], [4.68, 8.2, 7.26], [5.81, 6.01, 2.2], [0.99, 3.68, 2.33], [6.76, 6.29, 5.09], [9.96, 9.42, 8.91], [3.82, 4.06, 3.95]], "Y": [[2.09, 3.64, 6.72], [1.76, 9.55, 6.07], [5.07, 4.74, 7.88], [7.43, 9.43, 6.52]]}}, "density": {"method": "The volume that VASP's r²SCAN+rVV10 gave after the learned potential's quench.", "known_error": "It was 4% from the measured density (root mean square) in 45 oxide glasses and dense films.", "g_per_cm3": 6.65}, "thermal_conductivity": {"method": "Calculated by the harmonic theory of Allen and Feldman, in r²SCAN+rVV10 without spin, by our plane-wave PAW DFT code. That relaxed the cell's atoms again at its volume, to 0.003 eV/Å, and found its force constants by perturbation theory, at 500 eV and Γ. They were interpolated to 4×4×4 wavevectors, with the long-ranged forces of the Born charges. A mode's diffusivity sums its couplings to the others by the heat flux, and we gave that sum's delta function a Gaussian's standard deviation of 1.2 meV, which is four spacings of the lower half of the modes. The modes have Bose–Einstein statistics, and the structure is frozen at every temperature. Anharmonicity, the long free paths of sound waves, any electrons' heat and a film's interfaces are left out.", "known_error": "It usually reads low, and it failed its check on films. For about 55 bulk oxide glasses at room temperature, it gave a median 0.8 of the measured value, and 0.65 to 1.1 for eight in ten. About a quarter of those were measured as diffusivities, which we multiplied by our own heat capacities. For 19 oxide and nitride films the median was 0.8 too, but that range was 0.5 to 1.6, and it predicted the changes between one laboratory's films no better than assuming none. In–Zn and In–Ga–Zn oxides read 0.45 to 0.75, and no oxide of Hf or Zr could be checked. Other temperatures are nearly unchecked, and the cold values can be much lower still, as Si₃N₄'s was at 100 K.", "at_300_k_w_per_m_k": 0.87, "along_x_y_and_z_at_300_k_w_per_m_k": [0.882, 0.877, 0.851], "by_temperature_w_per_m_k": {"100 K": 0.403, "150 K": 0.582, "200 K": 0.714, "250 K": 0.806, "300 K": 0.87, "400 K": 0.948, "500 K": 0.991, "600 K": 1.02}}, "dielectric_response": {"method": "Perturbation theory in r²SCAN+rVV10 by our DFT code, on a shifted 2×2×2 mesh, with the ions' part from the harmonic modes at Γ. One soft mode can dominate that part in a cell.", "known_error": "These weren't themselves checked against measurements. In 356 oxide cells both constants were a median 2% above those of a method in VASP, whose static constant erred by about 25% against measured oxides. That one was 1.6 to 1.8 times too high for five of nine films with much La or Zr, and only 0.4 to 0.6 of the four highest measured constants, those of Nb₂O₅, SrTa₂O₆, LaLuO₃ and a bismuth borate.", "electronic_dielectric_constant": 4.26, "static_dielectric_constant": 17.6, "mean_born_charges_e": {"Hf": 4.9, "O": -2.46, "Sc": 3.68, "Y": 3.86}}, "notes_on_the_results": {"remarks": ["2 of the 6 melts showed Bragg peaks at first, and ended amorphous only when cooled again, faster."]}, "run_times": ["r²SCAN+rVV10 relaxation, perturbation theory with a field and Allen–Feldman sums in our DFT code (98 atoms): 666 s on 16 vCPUs (AMD EPYC)."]}